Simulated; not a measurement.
{"formula": "CuAl6(PO4)4(OH)8·4H2O", "space_group": "P-1", "property": "magnetic ground state among collinear orders", "method": {"name": "r²SCAN+U (U = 3 eV on Cu)", "program": "dft", "known_error": "It can choose the wrong order, or give one to a crystal that really has none, and on three antiferromagnets of divalent Cu in our tests, r²SCAN with a U made the strongest coupling 1.3 to 1.9 times the measured one. Its competing phases and elements may have used any of our builds. Put on one zero, their energies agreed within 0.13 meV per atom in nine of ten, but about one magnetic run in fifty ended in another state."}, "notes": ["The moments are spins alone, and a site's is that within a sphere whose radius is about 0.4 of its atom's shortest bond.", "In our tests on ten oxides and oxychlorides of divalent Cu, the gap in r²SCAN with a U missed measured ones by 0.4 eV on average, and was from 1.0 too narrow to 0.4 too wide."], "caution": "Some of these results are doubtful; see the notes after them.", "values": {"magnetic_order": "ferromagnetic", "kind_of_order_is_decided_in_this_method": false, "net_moment_μB_per_formula_unit": 1.0, "magnetisation_T": 0.025, "site_moments_μB": {"Cu": 0.72}}, "structure": {"cell": {"a": 7.403, "b": 7.625, "c": 9.886, "alpha": 68.37, "beta": 69.69, "gamma": 65.15}, "sites": [["Cu", "1a", 0, 0, 0], ["Al", "2i", 0.2446, 0.5019, 0.2429], ["Al", "2i", 0.2446, 0.8155, 0.7262], ["Al", "2i", 0.2866, 0.1751, 0.7514], ["H", "2i", 0.0131, 0.6567, 0.0838], ["H", "2i", 0.1464, 0.1509, 0.1772], ["H", "2i", 0.1296, 0.9337, 0.2595], ["H", "2i", 0.175, 0.1641, 0.5437], ["H", "2i", 0.3501, 0.8833, 0.4073], ["H", "2i", 0.3462, 0.8152, 0.9503], ["H", "2i", 0.4052, 0.0839, 0.3317], ["H", "2i", 0.4296, 0.3011, 0.4291], ["P", "2i", 0.1595, 0.6131, 0.5406], ["P", "2i", 0.3499, 0.3854, 0.9434], ["O", "2i", 0.0119, 0.7201, 0.1534], ["O", "2i", 0.0623, 0.0677, 0.2012], ["O", "2i", 0.0659, 0.3648, 0.387], ["O", "2i", 0.1981, 0.6565, 0.3704], ["O", "2i", 0.2148, 0.5898, 0.8665], ["O", "2i", 0.2132, 0.7721, 0.5655], ["O", "2i", 0.2349, 0.0752, 0.6278], ["O", "2i", 0.2651, 0.9143, 0.8767], ["O", "2i", 0.2716, 0.3557, 0.1136], ["O", "2i", 0.2993, 0.4031, 0.6044], ["O", "2i", 0.3293, 0.2204, 0.9043], ["O", "2i", 0.4248, 0.9565, 0.3156], ["O", "2i", 0.4237, 0.6321, 0.0984], ["O", "2i", 0.4646, 0.2921, 0.3269]], "relaxed_in": "r²SCAN+U (U = 3 eV on Cu)", "starting_structure": "a calculated one from the Materials Project"}, "ground_state": {"method": "r²SCAN+U", "program": "dft", "energy_above_hull_meV_per_atom": 0}, "notes_on_the_results": {"notes": ["Learned potentials relaxed some other structures of this formula and put them higher, and DFT didn't calculate them, so one may still be lower.", "The magnetic order is undecided, since the lowest states are too close to rank with confidence. One of them has opposed spins and no net moment, and the values are for another. The spins lie 7.4 Å or more apart and hardly couple, so they would be paramagnetic at all but the lowest temperatures.", "This is the lowest state found from nine collinear starts. With the full k-points, and relaxed only where that promised a gain, the best other state, in which the share of Cu–Cu pairs that are opposed is none at 7.40 Å, all at 7.63 Å and none at 9.89 Å, lies within 0.1 meV per Cu of it.", "The electrons with a U may settle in several states, and this is the lowest that a search found in this cell."]}}